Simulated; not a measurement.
{"formula": "Na2C6O6S2Cl4·2H2O", "space_group": "P2_1/c", "property": "band gap", "method": {"name": "HSE06, without phonons or spin–orbit coupling, but for the values that name the coupling", "program": "dft", "known_error": "In our tests on 150 semiconductors to which it gave 1 to 4 eV, HSE06 missed the measured gap by 0.3 eV on average, and was up to about 1 eV too narrow in ionic ones."}, "notes": ["Coordinates of k are in the reciprocal axes of the conventional cell."], "structure": {"cell": {"a": 11.457, "b": 5.545, "c": 10.62, "beta": 91.78}, "sites": [["Na", "4e", 0.123, 0.0253, 0.2009], ["H", "4e", 0.107, 0.1344, 0.889], ["H", "4e", 0.1119, 0.5037, 0.2623], ["C", "4e", 0.3761, 0.5086, 0.0122], ["C", "4e", 0.429, 0.1637, 0.4363], ["C", "4e", 0.4491, 0.6754, 0.0745], ["O", "4e", 0.0667, 0.1146, 0.8076], ["O", "4e", 0.1815, 0.2375, 0.5364], ["O", "4e", 0.1802, 0.6141, 0.8978], ["O", "4e", 0.1861, 0.6599, 0.1261], ["S", "4e", 0.2171, 0.5132, 0.0187], ["Cl", "4e", 0.3464, 0.1343, 0.8484], ["Cl", "4e", 0.3968, 0.5949, 0.6652]], "relaxed_in": "r²SCAN+rVV10", "starting_structure": "a measured one from the Crystallography Open Database"}, "values": {"band_gap_eV": 3.88, "gap_type": "indirect", "valence_top_at": "Γ", "conduction_bottom_at": "zone-boundary point k = (0, 0.5, 0.5)", "least_direct_gap_eV": 4.05, "least_direct_gap_at": "zone-boundary point k = (0.5, 0, 0)", "band_gap_with_spin_orbit_eV": 3.88}, "ground_state": {"method": "r²SCAN+rVV10", "program": "dft", "energy_above_hull_meV_per_atom": 229, "band_gap_eV": 3.14, "magnetic_order": "none"}, "notes_on_the_results": {"notes": ["Spin–orbit coupling doesn't change the gap in r²SCAN on this structure, and so is taken not to change HSE06's."]}, "run_times": {"this_property": ["HSE06 single point with band energies (52 atoms, 8 k-points, bands at 4 k-points): 27 s on 32 vCPUs (AMD EPYC).", "r²SCAN single point, 2 runs (52 atoms): 8 s (16 k-points) and 16 s (72 k-points) on 16 vCPUs (AMD EPYC).", "r²SCAN single point with band energies, 2 runs (52 atoms, 16 k-points): 21 s (bands at 44 k-points) and 24 s (bands at 30 k-points) on 16 vCPUs (AMD EPYC).", "r²SCAN+SOC single point with band energies (52 atoms, 16 k-points, with a search for the band edges over many further k-points): 40 s on 16 vCPUs (Intel Xeon).", "Together these used 43 vCPU-minutes.", "Of these, the runs added for a study of the band edges with spin–orbit coupling (methods run: r²SCAN, r²SCAN+SOC) used 29 vCPU-minutes.", "A calculation may also rest on runs that weren't added for it."]}}